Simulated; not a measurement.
{"formula": "Y12Fe6Sn", "space_group": "Im-3", "property": "Mössbauer parameters", "of": {"nucleus": "119Sn"}, "method": {"name": "r²SCAN", "program": "dft", "known_error": "In our tests its isomer shifts missed 27 measured ones by 0.12 mm/s on average, and its splittings were typically a quarter off, and too large for tin(II)."}, "notes": ["The parameters are for atoms at rest. Velocities are for the γ ray of 23.87 keV.", "The hyperfine field rests on the calculated magnetic order, leaves out its orbital and dipolar parts, and isn't given as a value. At Sb in Pd₂MnSb it was 15% too large (Phys. Rev. C 13, OSTI 7362589).", "The isomer shift is against CaSnO₃ or SnO₂, from the density at the nucleus by a straight line that is fitted to the measured shifts of 27 sites. How well it ranks similar crystals hasn't been tested.", "The values leave out spin–orbit coupling.", "The remaining notes are on the crystal's structure and ground state.", "r²SCAN puts the magnetic metals Cr, Fe and Co too low in energy beside many of their compounds, so one that has been made can seem unstable, most of all where that element is among its competing phases.", "r²SCAN can give a metal moments that are too large, or that the real one lacks, and can choose the wrong order."], "structure": {"cell": {"a": 9.835}, "sites": [["Y", "24g", 0, 0.1941, 0.297], ["Fe", "12e", 0.1108, 0, 0.5], ["Sn", "2a", 0, 0, 0]], "relaxed_in": "r²SCAN", "starting_structure": "a calculated one from the Alexandria database"}, "values": {"sites": {"Sn": {"isomer_shift_mm_per_s": 1.65, "quadrupole_splitting_mm_per_s": 0, "contact_hyperfine_field_T": null}}}, "ground_state": {"method": "r²SCAN", "program": "dft", "energy_above_hull_meV_per_atom": 94, "magnetic_order": "ferromagnetic"}, "notes_on_the_results": {"notes": ["At Sn the calculation gives a contact hyperfine field of +6.9 T, counted as positive along the crystal's net spin moment.", "By Löwdin's projections, Sn's valence shell holds 1.39 s and 3.41 p electrons. These counts move charge from anions to cations, so they compare only between sites with like neighbours, and to about 0.03 electron. In a few test crystals an s electron was worth about +3.6 mm/s of shift, and a p electron −0.4."]}, "run_times": {"this_property": ["r²SCAN single point with electric field gradients, 2 runs (19 atoms, spin-polarised): 33 s (6×6×6 k-mesh) and 68 s (8×8×8 k-mesh) on 16 vCPUs (AMD EPYC).", "r²SCAN single point (19 atoms, 6×6×6 k-mesh, spin-polarised): 39 s on 16 vCPUs (AMD EPYC).", "Together these used 37 vCPU-minutes."]}}